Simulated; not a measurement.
{"formula": "C8H24N6NiO4", "space_group": "P-1", "property": "orbital make-up of the electronic states", "method": {"name": "r²SCAN+rVV10, with Löwdin's projections of the states", "program": "our DFT code", "known_error": "In our tests on 61 crystals, our DFT code and VASP agreed within 0.05 eV on a centre and 1 point on a share nine times in ten, but another choice of orbitals often changes a share by 10 to 60% of itself, and typically moves a centre by 0.1 eV, or by 0.3 for an early metal's d and 0.7 for a metal's p."}, "notes": ["Our DFT code projects the states on free atoms' orbitals, made orthogonal by Löwdin's method, and our own script averages over energy, so counts and shares are approximate.", "A shell's centre is the mean energy of the middle 80% of its filled states, over all its element's atoms, and its marks are the means around their 10% and 90% points. Its count includes its share of the bonds, so a formally empty shell has one too.", "Energies are from the valence-band top, and states are counted down to −12 eV. A shell may have gaps between its marks, so its centre is a mean and needn't be a level. Weight in a distant band can pull a mark far out, and the centre too.", "The shares of the highest filled and the lowest empty state are means over any states that are degenerate with them. Those within 0.3 eV can differ, since a flatter band nearby can outweigh that state.", "The rest of the states lies in shells that aren't named, such as most elements' outer s, or in no orbital, as between the atoms. Most metals' empty p shells aren't projected on, so their neighbours' counts and shares take in part of that weight.", "The remaining notes are on the crystal's structure and ground state.", "Without a U, the gap in r²SCAN+rVV10 of a compound with moments on an open d shell can be several times too narrow.", "r²SCAN+rVV10 can choose the wrong magnetic order, or give one to a crystal that really has none."], "caution": "Some of these results are doubtful; see the notes after them.", "values": {"filled_shells": {"N 2p": {"electrons_per_atom": 3.4, "centre_eV": -6.56, "lower_mark_eV": -9.7, "upper_mark_eV": -2.4}, "H 1s": {"electrons_per_atom": 0.6, "centre_eV": -6.43, "lower_mark_eV": -10.6, "upper_mark_eV": -4.0}, "Ni 3d": {"electrons_per_atom": 8.3, "centre_eV": -2.05, "lower_mark_eV": -4.5, "upper_mark_eV": -0.9}, "C 2p": {"electrons_per_atom": 2.9, "centre_eV": -6.3, "lower_mark_eV": -9.2, "upper_mark_eV": -4.1}, "O 2p": {"electrons_per_atom": 4.4, "centre_eV": -4.65, "lower_mark_eV": -9.1, "upper_mark_eV": -1.8}}, "shares_within_0.3_eV_of_the_valence_band_top_percent": {"Ni 3d": 29, "N 2p": 29, "O 2p": 24, "H 1s": 2, "C 2p": 1, "the rest": 14}, "shares_within_0.3_eV_of_the_conduction_band_bottom_percent": {"O 2p": 47, "N 2p": 46, "H 1s": 2, "Ni 3d": 1, "C 2p": 1, "the rest": 4}, "shares_of_the_highest_filled_state_percent": {"N 2p": 28, "O 2p": 27, "Ni 3d": 27, "H 1s": 2, "C 2p": 1, "the rest": 14}, "shares_of_the_lowest_empty_state_percent": {"O 2p": 47, "N 2p": 44, "H 1s": 3, "C 2p": 1, "the rest": 5}, "other_spins_edge_below_the_valence_band_top_eV": 1.26, "other_spins_edge_above_the_conduction_band_bottom_eV": 0.08, "top_and_bottom_have_opposite_spins": false}, "structure": {"cell": {"a": 6.325, "b": 6.824, "c": 8.952, "alpha": 70.84, "beta": 85.11, "gamma": 67.92}, "sites": [["N", "2i", 0.1125, 0.6673, 0.1401], ["N", "2i", 0.2139, 0.9534, 0.8055], ["N", "2i", 0.2547, 0.0385, 0.1098], ["H", "2i", 0.0292, 0.8448, 0.3801], ["H", "2i", 0.0253, 0.4863, 0.3654], ["H", "2i", 0.1353, 0.5521, 0.0855], ["H", "2i", 0.0858, 0.7541, 0.737], ["H", "2i", 0.198, 0.3585, 0.7827], ["H", "2i", 0.2433, 0.1759, 0.5805], ["H", "2i", 0.2665, 0.6405, 0.1863], ["H", "2i", 0.3262, 0.6077, 0.8686], ["H", "2i", 0.3344, 0.8557, 0.5136], ["H", "2i", 0.3707, 0.9439, 0.8361], ["H", "2i", 0.4491, 0.5655, 0.6118], ["H", "2i", 0.4309, 0.2581, 0.3497], ["Ni", "1a", 0, 0, 0], ["C", "2i", 0.0476, 0.3574, 0.7324], ["C", "2i", 0.1186, 0.1603, 0.6718], ["C", "2i", 0.2525, 0.752, 0.7633], ["C", "2i", 0.4093, 0.7286, 0.6261], ["O", "2i", 0.2788, 0.2217, 0.0756], ["O", "2i", 0.3894, 0.8773, 0.2136]], "relaxed_in": "r²SCAN+rVV10", "starting_structure": "a measured one from the Crystallography Open Database"}, "ground_state": {"method": "r²SCAN+rVV10", "program": "our DFT code", "energy_above_hull_meV_per_atom": 228, "magnetic_order": "ferromagnetic", "kind_of_order_is_decided_in_this_method": false}, "notes_on_the_results": {"notes": ["What a shell has below the lowest energy that is counted, as in the 2s bands of N, O and F, is left out, so its count can be short. That limit may run through a band here, so the marks and centres of H 1s may depend on it.", "The remaining notes are on the crystal's structure and ground state.", "Its volume ends 7% smaller than in the measured structure from which it began. The calculation leaves out thermal and zero-point expansion.", "The magnetic order is undecided, since the lowest states are too close to rank with confidence.", "The gap depends on the order: in r²SCAN+rVV10 and on the same k-points, another state, with opposed spins and no net moment, has a gap that is 0.16 eV wider."]}, "run_times": {"this_property": ["Our DFT code, r²SCAN+rVV10 single point with density of states (43 atoms, 75 k-points, 700-point k-mesh for the density of states, spin-polarised): 2.7 min on 16 vCPUs (AMD EPYC)."]}}